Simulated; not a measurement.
{"formula": "SrGa2Al2", "space_group": "I4/mmm", "property": "plasma frequency and Fermi velocity", "method": {"name": "r²SCAN", "program": "The DFT code and BoltzTraP2 26.3.1", "known_error": "In our tests on 28 metals, its plasma frequencies missed the measured ones by 13% in the median and were mostly too high, most of all in the magnets Fe and FeSn, at 1.7 and 2.6 times the measured."}, "notes": ["BoltzTraP2 interpolated the bands from 8905 irreducible k-points. The sums over the Fermi surface are at 300 K, without spin–orbit coupling. The plasma frequency is Drude's, unscreened. All electrons are taken to have one mean free path λ, which isn't calculated. Correlations that make electrons heavier are left out."], "caution": "Some of these results are doubtful; see the notes after them.", "structure": {"cell": {"a": 4.483, "c": 10.816}, "sites": [["Sr", "2a", 0, 0, 0], ["Ga", "4d", 0, 0.5, 0.25], ["Al", "4e", 0, 0, 0.3793]], "relaxed_in": "r²SCAN", "starting_structure": "a calculated one from the Alexandria database"}, "values": {"plasma_frequency_eV": 4.92, "rms_fermi_velocity_1e5_m_per_s": 9.09, "resistivity_times_mean_free_path_1e-16_ohm_m2": 20.2, "lowest_plasma_frequency_eV": 2.94, "highest_plasma_frequency_eV": 5.65, "resistivity_times_mean_free_path_along_best_axis_1e-16_ohm_m2": 16.1, "resistivity_times_mean_free_path_along_worst_axis_1e-16_ohm_m2": 41.8}, "ground_state": {"method": "r²SCAN", "program": "dft", "energy_above_hull_meV_per_atom": 68, "magnetic_order": "none"}, "notes_on_the_results": {"notes": ["The plasma frequency is 5.65 eV in the ab plane and 2.94 along c, with a root mean square of 4.92. On their own k-mesh, these sums have 0.24 states per eV and atom at the Fermi level.", "The resistivity times λ is 16.1 × 10⁻¹⁶ Ω m² in the ab plane and 41.8 along c, with a harmonic mean of 20.2.", "These figures aren't quite converged: between the two densest k-meshes that were used, the lowest, the middle and the highest plasma frequency differ by 0.01, 0.21 and 0.21 eV, and their root mean square by 3%.", "The remaining notes are on the crystal's structure and ground state.", "The crystal lies 68 meV per atom above another structure of this formula, one from the Materials Project in space group I4/mmm too but with its atoms arranged differently."]}, "run_times": {"this_property": ["r²SCAN single point with band energies, 7 runs (5 atoms, 400 k-points): from 7 s (bands at 89 k-points) to 13 s (bands at 320 k-points) on 4 vCPUs (AMD EPYC), summing to 62 s.", "r²SCAN single point with band energies, 6 runs (5 atoms, 400 k-points): from 6 s (bands at 444 k-points) to 14 s (bands at 2,968 k-points) on 16 vCPUs (AMD EPYC), summing to 71 s.", "BoltzTraP2, band interpolation and Boltzmann transport, 5 runs (5 atoms, 4 bands): from 10 s (444 irreducible k-points) to 77 s (3,112 irreducible k-points) on 4 vCPUs (Intel Xeon), summing to 2.1 min.", "BoltzTraP2, band interpolation and Boltzmann transport (5 atoms, 4 bands, 8,905 irreducible k-points): 6.8 min on 32 vCPUs (AMD EPYC).", "Together these used 4.1 vCPU-hours."]}}